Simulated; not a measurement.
{"material": "GaN with In on 8.33% of the cation sites, as a (0001) film at -1% biaxial strain", "wanted": "its permittivity, stiffness and piezoelectric constants", "series": ["GaN with 4 X on cation sites, in a cell of 48 formula units, as a film at -1% strain: the element X changes", "GaN with 4 In on cation sites, in a cell of 48 formula units, as a film: the strain changes", "GaN with n In on cation sites, in a cell of 48 formula units, as a film at -1% strain: the number n changes"], "method": "Plane-wave PAW DFT in our DFT code, at 0 K, in a neutral periodic cell of 48 formula units, Ga44In4N48, with a smooth cutoff centred at 570 eV (510 in HSE06). Structures were searched with the learned potential PET-MAD, and relaxed on the forces of r²SCAN+rVV10. The cations are in one fixed quasi-random arrangement. The film is a bulk cell with no surfaces, whose plane is held at this strain from the same composition's stress-free wurtzite phase (positive is tensile). Its height is free. Values in r²SCAN, PBEsol and LDA are each relaxed again in that functional, on its own lattice. Gaps are between the last filled and the first empty level on four k-points that include Γ, after a search for lower electronic states, and HSE06's are on the r²SCAN+rVV10 structures. Optical permittivities and Born charges are by perturbation theory, on k-points that our DFT code refines. The ions' harmonic response, the stiffness and the Berry phases are by finite differences on a shifted 2×2×2 k-mesh.", "definitions": "Permittivities are relative and at fixed strain, stiffnesses are at fixed field, and piezoelectric constants are the proper ones. All are those of one domain, with no part from moving walls, hopping defects or a change of phase. Axis 3 is c, from a cation to the anion that it bonds along c, and the tensors are averaged about it. d33f = e33/C33 and e31f = e31 − e33·C13/C33 are a clamped film's, kt² = e33²/(e33² + ε₀·ε33·C33), and the sound speed is the longitudinal one at open circuit. Stiffnesses are the slopes of the stress in the strained state, and C13 is that of σ3. The effective polar frequency is that at which one vibration with all the Born charges' strength would give the ions' part of the permittivity. The shifts are means along axis 3, for a field or a strain along it, and linearity is tested only there. Coordinations are Hoppe's effective ones.", "known_errors": ["Mean errors of r²SCAN+rVV10 against measurements at room temperature, with marks that were set beforehand: undoped wurtzites' stiffness, 5% on 15 values (mark 10%); undoped wurtzites' piezoelectric constants, 17% on 6 values (mark 20%); undoped wurtzites' static permittivity, 8% on 5 values (mark 15%); d33 in wurtzite alloys other than AlScN, 57% on 4 values (mark 30%), which misses; their gain in d33, 37% on 6 changes with doping (mark 50%); wurtzites' optical permittivity, 12% on 11 values (mark 10%) and 37% on 5 changes with doping (mark 50%), which misses.", "For GaN alone, the sizes were off by these amounts: static permittivity +0 to +1% (2 values); stiffness −2 to +5% (5 values); optical permittivity +1% (1 value).", "Most alloys' measured values are films' or resonators', and laboratories differ by up to about half, so that error may not all be the method's. Strained films, GaN's piezoelectric constants and hosts other than AlN, GaN and ZnO weren't checked against measurements.", "Against denser k-meshes, in three alloys, the semilocal permittivities, stiffnesses and e33 moved by 0.2% at most, and the shears' e by under 2%.", "In 8 polar cells VASP, along our DFT code's patterns of shifts, differed on average by 12.6% in the ions' part of ε33, 1.2% in e33 and 0.3% in C33.", "In 12 nitride alloys, the standard deviation between two or three quasi-random arrangements was 0 to 8% in e33, 1 to 12% in d33f and 0 to 5% in ε33."], "phases": {"wurtzite": {"static_permittivity_33": {"r²SCAN+rVV10": 10.74, "r²SCAN": 10.84, "PBEsol": 11.42, "LDA": 10.91}, "static_permittivity_11": {"r²SCAN+rVV10": 9.55, "r²SCAN": 9.61, "PBEsol": 10.15, "LDA": 9.74}, "optical_permittivity_33": {"r²SCAN+rVV10": 5.72, "r²SCAN": 5.71, "PBEsol": 6.24, "LDA": 6.02}, "optical_permittivity_11": {"r²SCAN+rVV10": 5.47, "r²SCAN": 5.46, "PBEsol": 5.96, "LDA": 5.75}, "e33_C_per_m2": {"r²SCAN+rVV10": 0.73, "r²SCAN": 0.67, "PBEsol": 0.68, "LDA": 0.75}, "e31_C_per_m2": {"r²SCAN+rVV10": -0.56, "r²SCAN": -0.53, "PBEsol": -0.55, "LDA": -0.58}, "e15_C_per_m2": {"r²SCAN+rVV10": -0.38, "r²SCAN": -0.35, "PBEsol": -0.36, "LDA": -0.39}, "d33f_pm_per_V": {"r²SCAN+rVV10": 1.82, "r²SCAN": 1.68, "PBEsol": 1.79, "LDA": 1.83}, "e31f_C_per_m2": {"r²SCAN+rVV10": -0.75, "r²SCAN": -0.7, "PBEsol": -0.72, "LDA": -0.78}, "thickness_coupling_kt2_percent": {"r²SCAN+rVV10": 1.4, "r²SCAN": 1.2, "PBEsol": 1.2, "LDA": 1.4}, "C33_GPa": {"r²SCAN+rVV10": 403, "r²SCAN": 398, "PBEsol": 382, "LDA": 409}, "C11_GPa": {"r²SCAN+rVV10": 364, "r²SCAN": 361, "PBEsol": 344, "LDA": 366}, "C12_GPa": {"r²SCAN+rVV10": 149, "r²SCAN": 145, "PBEsol": 140, "LDA": 151}, "C13_GPa": {"r²SCAN+rVV10": 104, "r²SCAN": 100, "PBEsol": 98, "LDA": 106}, "C44_GPa": {"r²SCAN+rVV10": 89, "r²SCAN": 90, "PBEsol": 85, "LDA": 89}, "sound_speed_along_c_km_per_s": {"r²SCAN+rVV10": 8.03, "r²SCAN": 7.99, "PBEsol": 7.83, "LDA": 8.0}, "gap_eV": {"r²SCAN+rVV10": 2.09, "r²SCAN": 2.08, "PBEsol": 1.63, "LDA": 1.84, "HSE06": 2.97}, "lattice_constants_A": {"r²SCAN+rVV10": [3.175, 5.244], "r²SCAN": [3.182, 5.254], "PBEsol": [3.18, 5.256], "LDA": [3.15, 5.21]}, "what_explains_them_in_r²SCAN+rVV10": {"c_over_a": 1.652, "mean_u": 0.3743, "least_and_most_buckling_of_a_column_A": [0.58, 0.7], "volume_per_cation_site_A3": 22.89, "density_g_per_cm3": 6.348, "by_element": {"Ga": {"coordination": 4.0, "bond_A": 1.939, "bader_charge_e": 1.67, "born_charge_11_33_e": [2.63, 2.78], "shift_against_N_pm_per_MV_per_cm": 0.22, "shift_against_N_pm_per_percent_of_strain": 0.76}, "In": {"coordination": 4.0, "bond_A": 2.103, "bader_charge_e": 1.58, "born_charge_11_33_e": [2.74, 2.89], "shift_against_N_pm_per_MV_per_cm": 0.28, "shift_against_N_pm_per_percent_of_strain": 1.6}, "N": {"coordination": 3.9, "bond_A": 1.947, "bader_charge_e": -1.66, "born_charge_11_33_e": [-2.64, -2.79]}}, "mean_stress_in_the_plane_GPa": -4.5, "effective_polar_frequency_11_33_per_cm": [560, 533], "ions'_part_of_the_permittivity_33": {"linear": 5.02, "between fields of ±1 MV/cm": 5.02}, "with_the_ions_clamped": {"e33_C_per_m2": -0.9, "C33_GPa": 467}, "ions'_part_of_e33_C_per_m2": {"linear": 1.63, "between strains of ±0.5%": 1.63}}}}, "changes": {"from": "GaN with In on 8.33% of the cation sites, as a (0001) film at 0% biaxial strain", "the wurtzite phase's static permittivity along c": {"r²SCAN+rVV10": -0.13, "r²SCAN": -0.13, "PBEsol": -0.15, "LDA": -0.14, "methods_agree_on_the_sign": "yes"}, "the wurtzite phase's e33, in C/m²": {"r²SCAN+rVV10": -0.12, "r²SCAN": -0.11, "PBEsol": -0.11, "LDA": -0.11, "methods_agree_on_the_sign": "yes"}, "the wurtzite phase's d33 with its plane clamped, in pm/V": {"r²SCAN+rVV10": -0.39, "r²SCAN": -0.38, "PBEsol": -0.4, "LDA": -0.38, "methods_agree_on_the_sign": "yes"}, "the wurtzite phase's thickness coupling kt², in %": {"r²SCAN+rVV10": -0.5, "r²SCAN": -0.4, "PBEsol": -0.5, "LDA": -0.5, "methods_agree_on_the_sign": "yes"}, "the wurtzite phase's C33, in GPa": {"r²SCAN+rVV10": 21, "r²SCAN": 21, "PBEsol": 20, "LDA": 21, "methods_agree_on_the_sign": "yes"}}, "r²SCAN+rVV10_structure_of_the_wurtzite_phase": {"cell_A": [[9.524, 0.0, 0.0], [0.0, 10.997, 0.0], [0.0, 0.0, 10.489]], "fractional_positions": {"Ga": "0.9992 0.0013 0.9998; 0.1656 0.2501 0.9996; 0.0010 0.1668 0.2499; 0.1630 0.4162 0.2470; 0.9964 0.9999 0.4996; 0.1627 0.2510 0.4998; 0.9999 0.1670 0.7492; 0.1623 0.4168 0.7537; 0.9986 0.5004 0.9998; 0.1650 0.7498 0.0003; 0.0017 0.6667 0.2498; 0.1635 0.9161 0.2463; 0.9960 0.4992 0.4999; 0.1621 0.7514 0.4994; 0.0006 0.6659 0.7493; 0.1631 0.9162 0.7538; 0.3326 0.0001 0.0004; 0.5006 0.2472 0.0038; 0.3309 0.1687 0.2474; 0.5019 0.4122 0.2474; 0.5041 0.2473 0.4962; 0.3315 0.1649 0.7529; 0.3313 0.5013 0.0048; 0.4987 0.7510 0.9969; 0.3307 0.6711 0.2477; 0.5001 0.9191 0.2465; 0.5023 0.7522 0.5039; 0.3297 0.6712 0.7532; 0.5016 0.9168 0.7536; 0.6679 0.0002 0.9997; 0.8336 0.2494 0.9994; 0.6685 0.1650 0.2496; 0.8357 0.4126 0.2498; 0.6712 0.9985 0.4993; 0.8336 0.2489 0.4994; 0.6683 0.1626 0.7490; 0.8367 0.4157 0.7502; 0.6692 0.4988 0.0009; 0.8360 0.7516 0.9968; 0.8363 0.9193 0.2492; 0.6732 0.4985 0.5013; 0.8356 0.7508 0.5034; 0.6695 0.6690 0.7502; 0.8350 0.9175 0.7501", "In": "0.3327 0.0001 0.4999; 0.5009 0.4143 0.7536; 0.3320 0.5014 0.4956; 0.6670 0.6678 0.2510", "N": "0.0004 0.0028 0.1853; 0.1651 0.2508 0.1848; 0.9990 0.1650 0.4369; 0.1514 0.4118 0.4308; 0.0002 0.0012 0.6866; 0.1670 0.2507 0.6876; 0.9999 0.1670 0.9356; 0.1657 0.4169 0.9401; 0.9980 0.5009 0.1856; 0.1647 0.7499 0.1852; 0.9983 0.6647 0.4371; 0.1521 0.9125 0.4308; 0.9998 0.4998 0.6866; 0.1644 0.7523 0.6865; 0.0005 0.6659 0.9352; 0.1651 0.9165 0.9398; 0.3311 0.0015 0.1884; 0.5006 0.2456 0.1884; 0.3317 0.1803 0.4315; 0.5150 0.4116 0.4336; 0.3315 0.9975 0.7017; 0.4997 0.2352 0.6813; 0.3330 0.1675 0.9391; 0.4989 0.4158 0.9543; 0.3331 0.5009 0.1929; 0.4886 0.7569 0.1799; 0.3336 0.6830 0.4324; 0.5139 0.9123 0.4313; 0.3203 0.5071 0.6960; 0.4993 0.7504 0.6907; 0.3318 0.6671 0.9388; 0.5008 0.9181 0.9388; 0.6685 0.9997 0.1855; 0.8347 0.2475 0.1861; 0.6698 0.1636 0.4358; 0.8343 0.4141 0.4358; 0.6679 0.9971 0.6864; 0.8328 0.2494 0.6865; 0.6668 0.1667 0.9361; 0.8341 0.4155 0.9361; 0.6694 0.4879 0.1840; 0.8464 0.7572 0.1813; 0.6682 0.6661 0.4521; 0.8341 0.9149 0.4360; 0.6795 0.5052 0.6855; 0.8362 0.7520 0.6894; 0.6674 0.6665 0.9384; 0.8338 0.9180 0.9357"}}, "run_times": ["one phase's search with PET-MAD, and its r²SCAN+rVV10 relaxations in our DFT code (96 atoms): 169 s on 4 vCPUs (AMD EPYC).", "one phase's search with PET-MAD, and its r²SCAN+rVV10 relaxations in our DFT code (96 atoms): 137 s on 8 vCPUs (AMD EPYC).", "one phase's r²SCAN+rVV10 relaxations in our DFT code as a clamped film, with starts and steps from PET-MAD (96 atoms): 111 s on 8 vCPUs (Intel Xeon).", "r²SCAN+rVV10 relaxations and responses to fields and strains, for 1 phase, in our DFT code (96 atoms): 5,526 s on 16 vCPUs (Intel Xeon).", "the phases relaxed again in r²SCAN, in our DFT code, with steps from PET-MAD (96 atoms): 78 s on 8 vCPUs (Intel Xeon).", "r²SCAN relaxations and responses to fields and strains, for 1 phase, in our DFT code (96 atoms): 6,833 s on 16 vCPUs (Intel Xeon).", "the phases relaxed again in PBEsol, in our DFT code, with steps from PET-MAD (96 atoms): 72 s on 8 vCPUs (Intel Xeon).", "PBEsol relaxations and responses to fields and strains, for 1 phase, in our DFT code (96 atoms): 2,395 s on 16 vCPUs (AMD EPYC).", "the phases relaxed again in LDA, in our DFT code, with steps from PET-MAD (96 atoms): 86 s on 8 vCPUs (AMD EPYC).", "LDA relaxations and responses to fields and strains, for 1 phase, in our DFT code (96 atoms): 2,790 s on 16 vCPUs (Intel Xeon).", "HSE06 single points in our DFT code, with a search for lower electronic states (96 atoms): 201 s on 16 vCPUs (AMD EPYC)."]}